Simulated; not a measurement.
{"step": "CH3C(CH)N* → CH3C(C)N* + H*", "face": "Co(0001)", "about": "Part of a network of reactions for the thermal atomic layer deposition of Co on itself. The slab was cut from the crystal at rev-vdW-DF2's lattice (a = 2.478, c = 4.003 Å), and is 6.0 Å thick, with its lowest 50% of atoms held. It's a magnet in rev-vdW-DF2, with up to 1.7 μB on an atom, and the learned potentials that proposed its structures take no spin. In rev-vdW-DF2's tests of this slab with Cl, CO and an adatom, a finer k-mesh than the energies' moved an energy of adsorption by up to 0.02 eV (1.2%), a wider cell (where the site was the same) by 0.01 eV (0.7%), and more held layers by 0.02 eV (0.9%), where the percentages are of those energies' mean size. r²SCAN+rVV10 makes the clean slab a stronger magnet than rev-vdW-DF2 does (1.80 μB an atom against 1.67), and can stand apart on it: counted from CH₄ and H₂, it puts a C atom 0.67 eV higher, against at most 0.13 on the pure metals without spin.", "method": "Plane-wave PAW DFT in our DFT code. rev-vdW-DF2 made the structures and vibrations, from starts that learned potentials proposed, and r²SCAN+rVV10, optB88-vdW and RPBE are single points on those structures. optB88-vdW is close kin to rev-vdW-DF2, so their agreement shows little, and RPBE has no dispersion, so it binds large fragments too weakly. A star marks what is adsorbed. Each fragment is alone in its cell on a clean face, where a film that grows is crowded and rough. Energies are electronic, with no zero-point energy unless they say so. The slab is Co64, with its lowest 32 atoms held, in a cell of 0.85 nm² by 22.5 Å, with a dipole correction. Its k-mesh is 2×2 shifted for structures and 3×3 shifted for energies, which are extrapolated from a Gaussian smearing of 0.2 eV. Each energy had a search for lower electronic states. rev-vdW-DF2's also tested for a magnet, and the other methods have spin only where it found one. Wavenumbers are with the slab held still, so by the reduced mass the stretch of a bond to one of its atoms is too low, by up to about half where that atom is much the lighter. Reactants and products are each at their lowest found, and apart, from runs that aren't among those timed here. Atoms count as bonded within 1.22 times the sum of their covalent radii plus 0.1 Å, and hollows of different stacking aren't told apart.", "search": "The learned potential PET-MAD began 18 scans and 40 guesses with the bonds half made, and refined the lowest, which it also tried at 24 other places. Another learned potential climbed from 32 copies of the lowest tops. DFT tried 2 of the lowest paths, and a lower one may exist. Moves between sites and conformers are taken to be faster than the step. One calculator jumped between all these structures, which is the likely cause of any warning on its trajectory's energy.", "known_errors": ["Against 15 barriers of small molecules on Ru, Rh, Ir and NiAl, derived from measurements (three are those of functionals that match molecular beams, one of them RPBE), the mean absolute error was 0.41 eV (46% of the mean size) in rev-vdW-DF2, 0.50 (55%) in r²SCAN+rVV10, 0.35 (39%) in optB88-vdW and 0.16 (18%) in RPBE. On average rev-vdW-DF2 put the 7 from the gas 0.56 eV (77%) too low, the 5 splittings on the surface 0.29 eV (31%) too low and the 3 recombinations 0.28 eV (22%) too high. In rev-vdW-DF2, 29 differences between them of over 0.2 eV (0.87 on average) were 58% off, and 86% had the right sign. So rev-vdW-DF2 missed our pass mark (0.2 eV and 25%, with differences under 50% off and 85% right in sign). RPBE met it. Trends between faces are barely tested. No measured case had a halogen, a precursor or a large ligand, or was on Mo or a silicide.", "A random 162 steps were searched again on PET-MAD alone, about three times as hard and from another seed. In rev-vdW-DF2 its top was over 0.1 eV lower (about 14% of a typical barrier) in 24, and that much higher in 11. Only 10 of the lower ones were converged saddles that lead to the products, and those were at most 0.5 eV lower.", "As a test of the program alone, VASP made r²SCAN+rVV10 single points on the same structures for 1099 steps of smaller fragments without spin. Its barriers differed from our DFT code's by a mean 0.004 eV (0.6% of their mean size), and by at most 0.03."], "outcome": "The top is a saddle that was converged on DFT's forces, with a negative curvature along its mode. DFT relaxations from its two sides gave the structures before and after it. Those could stop at 0.05 eV/Å, so either may be a shelf and no true minimum.", "top_above_the_reactants_eV": {"rev-vdW-DF2": 0.63, "r²SCAN+rVV10": 0.91, "optB88-vdW": 0.69, "RPBE": 0.76, "range": "0.28 eV, 37% of their mean size (0.28 eV without RPBE)"}, "reaction_energy_eV": {"rev-vdW-DF2": 0.05, "r²SCAN+rVV10": 0.29, "optB88-vdW": 0.1, "RPBE": 0.13, "range": "0.24 eV, 168% of their mean size (0.24 eV without RPBE)", "signs": "agree"}, "rates": {"about": "By transition-state theory, at kT/h over the highest in free energy of the top and the two sides, with no tunnelling, diffusion or count of equivalent paths. Where two fragments meet, a constant is per site, and is to be multiplied by both coverages. The adsorbate's atoms vibrate harmonically on a rigid slab, with imaginary modes and those under 50 cm⁻¹ raised to that, which understates the entropy of what is loosely bound.", "°C": [200, 300, 400], "forward": {"rev-vdW-DF2_zero_point_change_to_the_top_eV": -0.13, "rev-vdW-DF2_prefactor_over_the_top_at_300_°C_per_s": "7.9e+12", "log10_rate_constant_per_s": {"rev-vdW-DF2": [7.5, 8.5, 9.2], "r²SCAN+rVV10": [4.5, 6.0, 7.1], "optB88-vdW": [6.8, 8.0, 8.8], "RPBE": [6.2, 7.4, 8.3], "range": [3.0, 2.5, 2.1], "range_without_RPBE": [3.0, 2.5, 2.1]}}, "backward": {"rev-vdW-DF2_zero_point_change_to_the_top_eV": -0.03, "rev-vdW-DF2_prefactor_over_the_top_at_300_°C_per_s": "1.4e+13", "log10_rate_constant_per_s": {"rev-vdW-DF2": [7.2, 8.3, 9.1], "r²SCAN+rVV10": [6.8, 8.0, 8.8], "optB88-vdW": [7.1, 8.2, 9.0], "RPBE": [6.7, 7.9, 8.7], "range": [0.5, 0.4, 0.4], "range_without_RPBE": [0.4, 0.3, 0.3]}}}, "in_rev-vdW-DF2": {"apart": {"CH3C(CH)N*": "C to 3 Co; C to 1 Co; N to 3 Co", "CH3C(C)N*": "C to 3 Co; C to 1 Co; N to 3 Co", "H*": "H to 3 Co"}, "along_the_path": {"before": {"eV_against_the_top_on_the_structures_mesh": -0.64, "parting_C1–H2_Å": 1.11, "bonded": "C to 3 Co; C to 1 Co; N to 3 Co"}, "top": {"eV_against_the_top_on_the_structures_mesh": 0.0, "parting_C1–H2_Å": 1.7, "bonded": "C to 3 Co; H to 1 Co; C to 1 Co; N to 3 Co"}, "after": {"eV_against_the_top_on_the_structures_mesh": -0.58, "parting_C1–H2_Å": 2.98, "bonded": "C to 3 Co; H to 3 Co; C to 1 Co; N to 3 Co"}}, "at_the_top": {"bonds_to_the_slab_Å": {"C1–Co(s)": [1.85, 1.87, 1.93], "H2–Co(s)": [1.52], "C3–Co(s)": [2.02], "N8–Co(s)": [1.87, 1.93, 1.95]}, "own_bonds_Å": {"C1–C3": 1.45, "C3–C4": 1.49, "C4–H5": 1.1, "C4–H6": 1.1, "C4–H7": 1.1, "C3–N8": 1.38}, "bader_charge_e": -1.08, "bader_charges_e": {"C1": -0.46, "H2": -0.07, "C3": 0.36, "C4": 0.03, "H5": 0.03, "H6": 0.03, "H7": 0.03, "N8": -1.04}, "work_function_eV": {"clean": 5.21, "with_it": 4.58}, "d_band_centre_of_the_bonded_atoms_when_clean_eV": -1.39, "moment_of_the_cell_μB": {"clean": 106.89, "with_it": 103.74}, "largest_move_of_a_slab_atom_Å": 0.15, "wavenumbers_cm-1": "755i 116 146 177 301 328 342 379 442 519 575 631 869 948 999 1153 1301 1349 1415 1421 1832 2937 2999 3031", "structure_Å": "C1 0.00 0.00 1.20; H2 0.17 1.64 1.65; C3 0.95 -0.82 1.92; C4 1.75 -0.44 3.13; H5 1.23 -0.80 4.03; H6 1.85 0.65 3.20; H7 2.74 -0.90 3.10; N8 1.14 -2.03 1.28; Co(s) -1.30 -0.66 0.03; Co(s) -0.01 1.52 0.15; Co(s) 1.32 -0.62 -0.06; Co(s) -0.05 -2.82 0.06; Co(s) 2.50 -2.81 0.14"}}, "run_times": ["a search for a fragment's poses with the learned potential PET-MAD (72 atoms): 357 s on 16 vCPUs (AMD EPYC).", "a search for a step's saddles with the learned potential PET-MAD (72 atoms): 485 s on 16 vCPUs (Intel Xeon).", "rev-vdW-DF2 search for a saddle and its ends in our DFT code, with the learned potential PET-MAD choosing the steps (72 atoms): 1,727 s on 16 vCPUs (Intel Xeon).", "rev-vdW-DF2 relaxation of a slab in our DFT code (64 atoms): 82 s on 16 vCPUs (Intel Xeon).", "rev-vdW-DF2 single point on a slab in our DFT code, with a search for lower electronic states, 3 runs (64 to 72 atoms): 138 to 294 s each on 16 vCPUs (AMD EPYC, Intel Xeon).", "r²SCAN+rVV10 single point on a slab in our DFT code, with a search for lower electronic states, 2 runs (64 to 72 atoms): 241 to 383 s each on 16 vCPUs (AMD EPYC).", "optB88-vdW single point on a slab in our DFT code, with a search for lower electronic states, 2 runs (64 to 72 atoms): 277 to 601 s each on 16 vCPUs (Intel Xeon).", "RPBE single point on a slab in our DFT code, with a search for lower electronic states, 2 runs (64 to 72 atoms): 124 to 174 s each on 16 vCPUs (AMD EPYC).", "searches for saddles and their ends with a learned potential, and not DFT (72 atoms): 28 s on one shared H100.", "rev-vdW-DF2 force constants of an adsorbate by finite differences in our DFT code, 2 runs (72 atoms): 455 to 891 s each on 16 vCPUs (AMD EPYC, Intel Xeon)."]}